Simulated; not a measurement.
{"formula": "Cs3Na2I5", "space_group": "Immm", "property": "refractive index and optical absorption", "method": {"name": "r²SCAN with spin–orbit coupling, by independent particles, with the shift that would give HSE06's gap without the coupling, and without excitons, local fields or phonons", "program": "dft", "known_error": "In our tests it missed 15 measured gaps of compounds of Tl, Pb or Bi by 0.4 eV on average, mostly too low, and eight refractive indices were 4% too high."}, "notes": ["Each transition is smeared by 0.1 eV, which limits how well an onset is placed.", "The onsets rest on HSE06's gap, which is too narrow in such halides, and leave out excitons, which lower a real edge and so take back part of that error. In our tests on five, that gap lay from 1.5 eV under the measured edge of absorption to 0.3 above it.", "The remaining notes are on the crystal's structure and ground state.", "The gap of a halide in r²SCAN+rVV10 is typically 25 to 35% too narrow, by our tests.", "With spin–orbit coupling a gap in r²SCAN+rVV10 is usually too narrow, so it needn't be nearer the real one than the gap without."], "structure": {"cell": {"a": 4.668, "b": 6.363, "c": 29.226}, "sites": [["Cs", "2a", 0, 0, 0], ["Cs", "4j", 0.5, 0, 0.3901], ["Na", "4j", 0.5, 0, 0.2139], ["I", "2c", 0.5, 0.5, 0], ["I", "4i", 0, 0, 0.2838], ["I", "4j", 0.5, 0, 0.1085]], "relaxed_in": "r²SCAN+rVV10", "starting_structure": "a calculated one, made by putting other elements into a structure from the Materials Project or the Crystallography Open Database and relaxing it with the learned potential PET-OMat"}, "values": {"refractive_index_at_long_wavelengths": 1.8, "electronic_permittivity": 3.24, "refractive_index_at_589_nm": 1.85, "refractive_index_at_589_nm_by_polarisation": {"along a": 1.84, "along b": 1.85, "along c": 1.85}, "birefringence_at_long_wavelengths": 0.009, "birefringence_at_589_nm": 0.01, "abbe_number": 25, "onset_of_direct_absorption_at_1_per_μm_eV": 4.55, "onset_above_band_gap_eV": 0.09, "onset_of_direct_absorption_at_10_per_μm_eV": 5.29, "direct_absorption_at_589_nm_per_μm": 0, "efficiency_of_an_ideal_solar_cell_0.5_μm_thick_by_direct_absorption_percent": 0.0}, "ground_state": {"method": "r²SCAN+rVV10", "program": "dft", "energy_above_hull_meV_per_atom": 23, "magnetic_order": "none"}, "notes_on_the_results": {"notes": ["Every transition is moved up by 0.34 eV, which without the coupling would make the least direct gap 4.74 eV, as in HSE06. The coupling narrows r²SCAN's least direct gap by 0.28 eV, to 4.13 eV, which the shift makes 4.46 eV. It narrows r²SCAN's band gap by 0.28 eV, and the same change turns the 4.74 eV in HSE06 into 4.46 eV.", "Some polarisation reaches 1 per μm at 4.50 eV, and at 4.59 eV all of them do, a spread of 0.09 eV. By axis, it is first reached at 4.57 eV along a, 4.50 eV along b and 4.59 eV along c.", "Up to 11 eV, the mean ε₂, smoothed by 0.1 eV, has a peak of 5.2 at 6.5 eV.", "Without the coupling, by the same functional and shift, absorption would reach 1 per μm at 4.84 eV, which is 0.10 eV above its band gap of 4.74 eV; the spread between polarisations would be 0.14 eV; the index at 589 nm would be 1.84; the Abbe number would be 26.0; a film's efficiency would be 0.0%."]}, "run_times": {"this_property": ["r²SCAN single point, 2 runs (10 atoms): 10 s (25 k-points) and 19 s (96 k-points) on 4 vCPUs (Intel Xeon).", "r²SCAN single point with band energies, 2 runs (10 atoms, 25 k-points): 11 s (bands at 4 k-points) and 26 s (bands at 49 k-points) on 4 vCPUs (Intel Xeon).", "HSE06 single point with band energies (10 atoms, 15 k-points, bands at 5 k-points): 20 s on 16 vCPUs (Intel Xeon).", "r²SCAN+SOC single point with band energies (10 atoms, 25 k-points, with a search for the band edges over many further k-points): 14 s on 16 vCPUs (Intel Xeon).", "r²SCAN+SOC single point with independent-particle optics (10 atoms, 49 k-points, 1,323-point k-mesh for the optics, 274 bands): 14 min on 16 vCPUs (Intel Xeon).", "r²SCAN single point with independent-particle optics (10 atoms, 49 k-points, 1,323-point k-mesh for the optics, 137 bands): 75 s on 16 vCPUs (Intel Xeon).", "r²SCAN single point with independent-particle optics (10 atoms, 48 k-points, 24-point k-mesh for the optics, 137 bands, k·p interpolation between the k-points): 88 s on 4 vCPUs (Intel Xeon).", "Together these used 4.4 vCPU-hours."]}}